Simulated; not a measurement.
{"formula": "RbCl4F", "space_group": "C2/c", "property": "Bader charges", "method": {"name": "r²SCAN+rVV10, with Bader's analysis of the density", "program": "our DFT code", "known_error": "In our tests on over 100 crystals, our DFT code's and VASP's mean charges of an element differed by 0.01 e in the median, and by about 0.3 e at most, in perchlorates, where our DFT code's match a calculation with all the electrons."}, "notes": ["Sites are numbered by element in the order of the structure's list, and are given only where an element's atoms differ by 0.05 e or more.", "A Bader charge is not an oxidation state: in a salt it's usually smaller, and in an alloy it also counts how the atoms share the space.", "Our own script averages the atoms' charges, and gives any maximum of the density on a bond between two like atoms of a non-metal or metalloid to those atoms.", "The remaining notes are on the crystal's structure and ground state.", "The gap of a halide in r²SCAN+rVV10 is typically 25 to 35% too narrow, by our tests."], "caution": "The crystal's structure or ground state is in some doubt; see the notes after the results.", "structure": {"cell": {"a": 4.893, "b": 11.74, "c": 11.044, "beta": 95.6}, "sites": [["Rb", "4e", 0, 0.1826, 0.25], ["Cl", "8f", 0.023, 0.1837, 0.9339], ["Cl", "8f", 0.2413, 0.0594, 0.6447], ["F", "4e", 0, 0.5677, 0.25]], "relaxed_in": "r²SCAN+rVV10", "starting_structure": "a calculated one from the Alexandria database"}, "values": {"mean_charges_e": {"Rb": 0.89, "Cl": -0.07, "F": -0.63}, "charges_of_unlike_sites_e": {"Cl1": -0.18, "Cl2": 0.05}, "mean_basin_volumes_Å3": {"Rb": 26.1, "Cl": 27.8, "F": 16.2}}, "ground_state": {"method": "r²SCAN+rVV10", "program": "our DFT code", "energy_above_hull_meV_per_atom": 36, "magnetic_order": "none"}, "notes_on_the_results": {"notes": ["The basins leave out 3% of the cell, where the density is under 0.001 electrons per bohr³.", "The remaining notes are on the crystal's structure and ground state.", "The crystal's relaxation began in space group P-1 with 12 atoms in the primitive cell, and ended within 0.03 Å of the higher symmetry of space group C2/c.", "The crystal's strongest bonds, judged by their lengths, formed layers before its relaxation, and now form a three-dimensional network."]}, "run_times": {"this_property": ["Our DFT code, r²SCAN+rVV10 single point with Bader charges (12 atoms, 140 k-points): 17 s on 16 vCPUs (Intel Xeon)."]}}